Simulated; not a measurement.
{"formula": "C7H4O3Pb", "space_group": "P2_1/c", "property": "orbital make-up of the electronic states", "method": {"name": "r²SCAN+rVV10, with Löwdin's projections of the states", "program": "our DFT code", "known_error": "In our tests on 61 crystals, our DFT code and VASP agreed within 0.05 eV on a centre and 1 point on a share nine times in ten, but another choice of orbitals often changes a share by 10 to 60% of itself, and typically moves a centre by 0.1 eV, or by 0.3 for an early metal's d and 0.7 for a metal's p."}, "notes": ["Our DFT code projects the states on free atoms' orbitals, made orthogonal by Löwdin's method, and our own script averages over energy, so counts and shares are approximate.", "A shell's centre is the mean energy of the middle 80% of its filled states, over all its element's atoms, and its marks are the means around their 10% and 90% points. Its count includes its share of the bonds, so a formally empty shell has one too.", "Energies are from the valence-band top, and states are counted down to −12 eV, or −17 for Pb 6s. A shell may have gaps between its marks, so its centre is a mean and needn't be a level. Weight in a distant band can pull a mark far out, and the centre too.", "The shares of the highest filled and the lowest empty state are means over any states that are degenerate with them. Those within 0.3 eV can differ, since a flatter band nearby can outweigh that state.", "The rest of the states lies in shells that aren't named, such as most elements' outer s, or in no orbital, as between the atoms.", "These states are calculated without spin–orbit coupling, which would split Pb 6p.", "The remaining notes are on the crystal's structure and ground state.", "The gap in r²SCAN+rVV10 is typically 20 to 30% too narrow, by our tests."], "caution": "Some of these results are doubtful; see the notes after them.", "structure": {"cell": {"a": 5.662, "b": 18.316, "c": 6.898, "beta": 111.57}, "sites": [["Pb", "4e", 0.1577, 0.0484, 0.324], ["H", "4e", 0.0666, 0.7589, 0.5191], ["H", "4e", 0.2477, 0.6671, 0.798], ["H", "4e", 0.3361, 0.6576, 0.3558], ["H", "4e", 0.3895, 0.2537, 0.2087], ["C", "4e", 0.0476, 0.666, 0.6999], ["C", "4e", 0.0545, 0.217, 0.9562], ["C", "4e", 0.1025, 0.1108, 0.762], ["C", "4e", 0.3113, 0.2143, 0.0841], ["C", "4e", 0.3653, 0.1096, 0.8875], ["C", "4e", 0.4576, 0.5562, 0.6475], ["C", "4e", 0.4632, 0.1606, 0.0488], ["O", "4e", -0.0065, 0.0622, 0.6129], ["O", "4e", 0.2551, 0.539, 0.5033], ["O", "4e", 0.4893, 0.0296, 0.6694]], "relaxed_in": "r²SCAN+rVV10", "starting_structure": "a measured one from the Crystallography Open Database"}, "values": {"filled_shells": {"Pb 6s": {"electrons_per_atom": 1.9, "centre_eV": -5.69, "lower_mark_eV": -9.1, "upper_mark_eV": -1.5}, "Pb 6p": {"electrons_per_atom": 0.9, "centre_eV": -3.84, "lower_mark_eV": -8.1, "upper_mark_eV": -0.6}, "H 1s": {"electrons_per_atom": 0.7, "centre_eV": -5.94, "lower_mark_eV": -10.0, "upper_mark_eV": -3.5}, "C 2p": {"electrons_per_atom": 2.7, "centre_eV": -5.05, "lower_mark_eV": -9.7, "upper_mark_eV": -1.0}, "O 2p": {"electrons_per_atom": 4.7, "centre_eV": -3.72, "lower_mark_eV": -7.9, "upper_mark_eV": -1.0}}, "shares_within_0.3_eV_of_the_valence_band_top_percent": {"C 2p": 60, "O 2p": 28, "Pb 6p": 7, "Pb 6s": 4, "the rest": 1}, "shares_within_0.3_eV_of_the_conduction_band_bottom_percent": {"C 2p": 72, "O 2p": 13, "Pb 6p": 9, "H 1s": 1, "the rest": 5}, "shares_of_the_highest_filled_state_percent": {"C 2p": 52, "O 2p": 32, "Pb 6p": 7, "Pb 6s": 7, "the rest": 2}, "shares_of_the_lowest_empty_state_percent": {"C 2p": 72, "O 2p": 13, "Pb 6p": 10, "the rest": 4}}, "ground_state": {"method": "r²SCAN+rVV10", "program": "our DFT code", "energy_above_hull_meV_per_atom": 166, "magnetic_order": "none"}, "notes_on_the_results": {"notes": ["What a shell has below the lowest energy that is counted, as in the 2s bands of N, O and F, is left out, so its count can be short. That limit may run through a band here, so the marks and centres of H 1s may depend on it.", "The remaining notes are on the crystal's structure and ground state.", "Its volume ends 5% smaller than in the measured structure from which it began. The calculation leaves out thermal and zero-point expansion."]}, "run_times": {"this_property": ["Our DFT code, r²SCAN+rVV10 single point with density of states (60 atoms, 60 k-points, 297-point k-mesh for the density of states): 2.4 min on 16 vCPUs (AMD EPYC)."]}}